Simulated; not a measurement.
{"formula": "CoSb2", "space_group": "Pnnm", "property": "surface energy and work function", "of": {"face": "(1 1 0)", "termination": "Sb, with Sb at 1.19 Å and 2 Co at 1.85 Å beneath it as cut"}, "method": {"name": "r²SCAN on a slab", "program": "dft", "known_error": "In our r²SCAN tests, work functions were 0.2 eV too low on average and up to 0.7 (37 faces of 16 crystals), and five elements' mean surface energies within 21% of measurement; compounds' are untested."}, "notes": ["The slab has no spin, so any moment that Co would take up at the face is left out.", "The surface stress is rough: in our test on one face of a metal, it went from 0.8 to 1.9 N/m with the mesh and the thickness.", "The cut breaks 7.0 Co–Sb (2.55 Å) and 7.0 Sb–Sb (2.88 Å) bonds per nm², for the two new faces together.", "The slab is bare and stoichiometric. A learned potential (PET-OMat) chose its cut and starting positions, from which r²SCAN relaxed it. A reconstruction may have been missed, and no other thickness was tried.", "The values leave out spin–orbit coupling.", "The remaining notes are on the crystal's structure and ground state.", "A real form can lie above another if it is made at high pressure or temperature. DFT can also misrank two forms, as r²SCAN puts rutile above anatase, and hcp Co above bcc.", "r²SCAN puts the magnetic metals Cr, Fe and Co too low in energy beside many of their compounds, so one that has been made can seem unstable, most of all where that element is among its competing phases."], "caution": "The crystal's structure or ground state is in some doubt; see the notes after the results.", "values": {"surface_energy_J_per_m2": 1.15, "work_function_eV": 4.45, "tensile_surface_stress_averaged_over_directions_N_per_m": 0.6, "outer_atoms_move_out_from_slab_middle_A": {"Sb": -0.3}}, "structure": {"cell": {"a": 5.575, "b": 6.386, "c": 3.391}, "sites": [["Co", "2a", 0, 0, 0], ["Sb", "4g", 0.2006, 0.3581, 0]], "relaxed_in": "r²SCAN", "starting_structure": "a calculated one from the Materials Project", "slab": {"atoms": 24, "thickness_A": 16.8, "surface_cell": {"a": 3.39, "b": 8.48, "gamma": 90.0}}}, "ground_state": {"method": "r²SCAN", "program": "dft", "energy_above_hull_meV_per_atom": 46, "magnetic_order": "none"}, "notes_on_the_results": {"notes": ["The remaining notes are on the crystal's structure and ground state.", "Another structure of this formula, one from the Materials Project in space group P2_1/c, lies 10 meV per atom below the crystal."]}, "run_times": {"this_property": ["The learned potential PET-OMat, first guess at the structure, which DFT may not use (6 atoms): 11 s on 4 vCPUs (AMD EPYC).", "The learned potential PET-OMat, screening and relaxations of candidate slabs, 3 runs (at most 112 atoms): from 50 s (1 face) to 4.2 min (13 faces) on 16 vCPUs (AMD EPYC), summing to 6.1 min.", "r²SCAN relaxation in a fixed cell, 3 runs (cell with vacuum): from 22 s (12 atoms, 77 k-points, 4 steps) to 59 s (30 atoms, 36 k-points, 5 steps) on 16 vCPUs (AMD EPYC), summing to 2.1 min.", "r²SCAN single point, 5 runs: from 13 s (6 atoms, 1,760 k-points) to 44 s (30 atoms, 81 k-points, cell with vacuum) on 16 vCPUs (AMD EPYC), summing to 2.1 min.", "r²SCAN single point (12 atoms, 160 k-points, cell with vacuum): 57 s on 4 vCPUs (AMD EPYC).", "Together these used 2.8 vCPU-hours.", "These runs were for 3 cuts of its faces together."]}}